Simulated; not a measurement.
{"formula": "Sc(NO3)2(OH)·3H2O", "space_group": "P-1", "property": "spin–orbit splittings at the band edges", "method": {"name": "r²SCAN with spin–orbit coupling", "program": "dft", "known_error": "In our tests on 11 semiconductors with no atom heavier than tellurium, r²SCAN's split-off energies were typically 5% under the measured ones (in Carrier and Wei, arXiv:cond-mat/0403409), while its gaps are usually too narrow, and its spin splittings have had only one test against measurement (Sakano et al., arXiv:1205.3005)."}, "notes": ["The bands, and so the gap, were made self-consistent with spin–orbit coupling, with no atom moved.", "The crystal has an inversion, which with time reversal keeps every level twofold, so no band's spins are split.", "Coordinates of k are in the reciprocal axes of the conventional cell.", "The remaining notes are on the crystal's structure and ground state.", "In a crystal of molecules, the gap in r²SCAN+rVV10 was typically 35 to 45% narrower than by G₀W₀ in our tests."], "values": {"r²SCAN_gap_without_the_coupling_eV": 4.13, "r²SCAN_gap_with_the_coupling_eV": 4.13, "valence_top_at": "zone-boundary point k = (0, 0, 0.5)", "conduction_bottom_at": "zone-boundary point k = (0.5, 0.5, 0)", "valence_spin_splitting_meV": 0, "valence_spin_splitting_coefficient_α_eV_Å": 0, "conduction_spin_splitting_meV": 0, "conduction_spin_splitting_coefficient_α_eV_Å": 0}, "structure": {"cell": {"a": 7.529, "b": 7.319, "c": 8.027, "alpha": 73.95, "beta": 90.89, "gamma": 64.27}, "sites": [["Sc", "2i", 0.1954, 0.3569, 0.1585], ["N", "2i", 0.1607, 0.0686, 0.754], ["N", "2i", 0.4905, 0.3986, 0.3194], ["H", "2i", 0.0066, 0.3118, 0.4555], ["H", "2i", 0.0536, 0.7716, 0.9663], ["H", "2i", 0.1007, 0.4428, 0.6582], ["H", "2i", 0.1671, 0.9703, 0.3135], ["H", "2i", 0.3626, 0.9438, 0.411], ["H", "2i", 0.3724, 0.2047, 0.8952], ["H", "2i", 0.45, 0.8026, 0.9891], ["O", "2i", 0.0138, 0.1235, 0.6424], ["O", "2i", 0.0048, 0.6661, 1.0013], ["O", "2i", 0.0136, 0.4196, 0.3543], ["O", "2i", 0.2028, 0.9185, 0.8924], ["O", "2i", 0.265, 0.0258, 0.3038], ["O", "2i", 0.2647, 0.1659, 0.7242], ["O", "2i", 0.3504, 0.5496, 0.2019], ["O", "2i", 0.3734, 0.5848, 0.6158], ["O", "2i", 0.4047, 0.2528, 0.9886], ["O", "2i", 0.4776, 0.2223, 0.3648]], "relaxed_in": "r²SCAN+rVV10", "starting_structure": "a measured one from the Crystallography Open Database"}, "ground_state": {"method": "r²SCAN+rVV10", "program": "dft", "energy_above_hull_meV_per_atom": 0, "magnetic_order": "none"}, "notes_on_the_results": {"notes": ["Without the coupling, neither edge is a threefold level that lies clear of the other bands, so no split-off energy is given.", "The remaining notes are on the crystal's structure and ground state.", "Its volume ends 6% smaller than in the measured structure from which it began. The calculation leaves out thermal and zero-point expansion."]}, "run_times": {"this_property": ["r²SCAN single point, 2 runs (40 atoms): 10 s (36 k-points) and 15 s (120 k-points) on 16 vCPUs (AMD EPYC).", "r²SCAN single point with band energies, 3 runs (40 atoms, 36 k-points): from 14 s (bands at 45 k-points) to 19 s (bands at 131 k-points) on 16 vCPUs, summing to 48 s.", "r²SCAN+SOC single point with band energies (40 atoms, 36 k-points, with a search for the band edges over many further k-points): 23 s on 16 vCPUs (AMD EPYC).", "Together these used 26 vCPU-minutes."]}}